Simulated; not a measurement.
{"formula": "Zn3Se2S", "space_group": "Cc", "property": "Seebeck coefficient against doping and temperature", "of": {"carriers": "electrons"}, "method": {"name": "Boltzmann equation at a constant relaxation time, on r²SCAN's bands with spin–orbit coupling", "program": "The DFT code and BoltzTraP2 26.3.1"}, "notes": ["BoltzTraP2 interpolated the bands from 267 k-points that symmetry leaves distinct, and misses further points near the edges by about 1 meV.", "Each mass is that of one parabolic band with as many electrons and the same conductivity or Seebeck coefficient.", "The values without an axis are for grains of all orientations side by side. In so low a symmetry the axes are the conductivity's principal ones, which are found anew at each doping and temperature.", "While one sign of carrier conducts, the coefficient depends on how the relaxation time changes with energy, and not on its length. The second set of values has scattering in proportion to the density of states, which in doped crystals missed measurements by more, nearly always falling short, and sometimes had the wrong sign.", "The highest power factor is sought among the dopings of 10¹⁷ to 10²¹ per cm³ that give the coefficient the carriers' own sign, and leave the Fermi level within 0.5 eV of the gap.", "Doping only moves the Fermi level in the static crystal's bands, which is crude at 10²¹ per cm³. Phonon drag and polarons are left out, and whether the crystal can be so doped or so heated isn't calculated.", "The remaining notes are on the crystal's structure and ground state.", "The gap in r²SCAN is typically 20 to 30% too narrow, by our tests."], "caution": "Some of these results are doubtful; see the notes after them.", "structure": {"cell": {"a": 6.825, "b": 11.823, "c": 6.822, "beta": 109.44}, "sites": [["Zn", "4a", 0, 0.0775, 0], ["Zn", "4a", 0.0034, 0.2432, 0.513], ["Zn", "4a", 0.0186, 0.4165, 0.0135], ["Se", "4a", 0.3817, 0.084, 0.1335], ["Se", "4a", 0.3826, 0.2521, 0.6334], ["S", "4a", 0.3823, 0.4187, 0.1342]], "relaxed_in": "r²SCAN", "starting_structure": "a calculated one from the Alexandria database"}, "values": {"net_doping_per_cm3": [1e+18, 1e+19, 1e+20, 1e+21], "seebeck_coefficient_microvolt_per_K": {"300 K": [-252, -93, -25, null], "600 K": [-342, -160, -49, null], "900 K": [-397, -209, -73, null]}, "seebeck_coefficient_with_scattering_by_density_of_states_microvolt_per_K": {"300 K": [-203, -59, -7, null], "600 K": [-288, -112, -16, null], "900 K": [-339, -153, -28, null]}, "seebeck_coefficient_by_axis_microvolt_per_K": {"best conducting": {"300 K": [-252, -93, -25, null], "600 K": [-342, -160, -49, null], "900 K": [-397, -209, -73, null]}, "second": {"300 K": [-252, -93, -25, null], "600 K": [-342, -160, -49, null], "900 K": [-397, -209, -73, null]}, "third": {"300 K": [-252, -93, -25, null], "600 K": [-342, -160, -49, null], "900 K": [-398, -209, -73, null]}}, "conductivity_over_relaxation_time_1e18_per_ohm_m_s": {"300 K": [0.18, 1.7, 13, null], "600 K": [0.17, 1.6, 12, null], "900 K": [0.16, 1.5, 12, null]}, "conductivity_over_relaxation_time_by_axis_1e18_per_ohm_m_s": {"best conducting": {"300 K": [0.18, 1.7, 13, null], "600 K": [0.17, 1.6, 12, null], "900 K": [0.16, 1.5, 12, null]}, "second": {"300 K": [0.18, 1.7, 13, null], "600 K": [0.17, 1.6, 12, null], "900 K": [0.16, 1.5, 12, null]}, "third": {"300 K": [0.18, 1.7, 13, null], "600 K": [0.17, 1.6, 12, null], "900 K": [0.16, 1.5, 12, null]}}, "fermi_level_above_the_conduction_band_bottom_eV": {"300 K": [0.0, 0.1, 0.43, null], "600 K": [-0.07, 0.08, 0.42, null], "900 K": [-0.16, 0.04, 0.41, null]}, "conductivity_mass_in_electron_masses": {"300 K": [0.16, 0.17, 0.22, null], "600 K": [0.17, 0.17, 0.23, null], "900 K": [0.18, 0.18, 0.23, null]}, "seebeck_mass_in_electron_masses": {"300 K": [0.15, 0.15, 0.18, null], "600 K": [0.15, 0.16, 0.18, null], "900 K": [0.16, 0.16, 0.18, null]}, "highest_power_factor_over_relaxation_time_1e10_W_per_m_K2_s": {"300 K": 1.5, "600 K": 4.2, "900 K": 7.5}, "doping_at_that_power_factor_per_cm3": {"300 K": 5e+18, "600 K": 1e+19, "900 K": 3e+19}, "seebeck_coefficient_at_that_power_factor_microvolt_per_K": {"300 K": -130, "600 K": -135, "900 K": -137}, "gap_of_these_bands_eV": 2.01}, "ground_state": {"method": "r²SCAN", "program": "dft", "energy_above_hull_meV_per_atom": 5, "magnetic_order": "none"}, "notes_on_the_results": {"notes": ["The bands have a gap of 2.01 eV, against a gap of 2.10 eV without spin–orbit coupling.", "Within 0.3 eV of their bottom, the conduction bands have minima at Γ (one valley).", "A null Seebeck coefficient at one doping is where the Fermi level would lie over 0.5 eV beyond the gap, which wasn't calculated."], "on_the_method": {"known_error": "In our only tests with gaps over 1 eV in r²SCAN, on three oxides and TiCoSb, whose gaps reach 2.2 eV, it fell short of all 14 measured coefficients, typically by a third."}}, "run_times": {"this_property": ["r²SCAN+SOC single point with band energies, 3 runs (12 atoms, 36 k-points): from 42 s (bands at 55 k-points) to 3.0 min (bands at 153 k-points) on 16 vCPUs (AMD EPYC), summing to 4.9 min.", "BoltzTraP2, band interpolation and Boltzmann transport (12 atoms, 14 bands, 267 irreducible k-points): 8 s on 4 vCPUs (Intel Xeon).", "BoltzTraP2, band interpolation and search for valleys (12 atoms, 14 bands, 267 irreducible k-points): 4 s on 4 vCPUs (Intel Xeon).", "Together these used 79 vCPU-minutes."]}}